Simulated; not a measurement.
{"series": "W adatoms on faces of Al", "what_changes": "the face", "about": "These values are gathered from the members' own records, and the series may have further members that aren't given here. A pair of members is compared in the methods that have both. The methods disagree on it if two put it in opposite orders, each by more than any stated margin, and it's otherwise too close to tell if one is within that margin. Signs are counted likewise. A percentage is null where the mean size is within the margin. Agreement between methods doesn't show that they're right.", "quantities": [{"quantity": "adsorption energy, in eV", "methods_and_checks": ["Plane-wave PAW in the DFT code. Sites and paths were searched on a learned potential that was corrected to each member's first method, and were converged in every semilocal one, while any hybrid's values are single points. An adsorption energy is from the clean slab and the free atom, and is negative where the atom binds. Against 26 measured adsorption energies of metal atoms, nearly all on metals, r²SCAN+rVV10's median error is 26% (0.53 eV; always guessing the measured median gives 15%), and it binds too strongly in 21. That misses our mark of 10%."], "members": [{"member": "Al(100)", "note": "Its own record lists a doubt, and the adatom is only metastable on the surface.", "r²SCAN+rVV10": -4.717, "PBEsol": -5.808, "RPBE": -4.702}, {"member": "Al(111)", "note": "Its own record lists a doubt.", "r²SCAN+rVV10": -3.652, "PBEsol": -4.684, "RPBE": -3.631}], "agreement": {"margin": 0.02, "all methods": {"on_each_member's_sign": {"agree": 2, "disagree": 0}, "on_each_pair's_order": {"agree": 1, "disagree": 0}}, "PBEsol against r²SCAN+rVV10": {"on_each_member's_sign": {"agree": 2, "disagree": 0}, "on_each_pair's_order": {"agree": 1, "disagree": 0}, "mean_difference": -1.06, "mean_absolute_difference_as_percent_of_the_mean_size": 25.4, "mean_absolute_difference_in_changes_between_members_as_percent_of_their_mean_size": 5.5}, "RPBE against r²SCAN+rVV10": {"on_each_member's_sign": {"agree": 2, "disagree": 0}, "on_each_pair's_order": {"agree": 1, "disagree": 0}, "mean_difference": 0.018, "mean_absolute_difference_as_percent_of_the_mean_size": 0.4, "mean_absolute_difference_in_changes_between_members_as_percent_of_their_mean_size": 0.6}}}]}